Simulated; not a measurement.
{"formula": "HgCd2S3", "space_group": "Cc", "property": "effective masses", "method": {"name": "r²SCAN+rVV10 without spin–orbit coupling or phonons, as the bare bands' conductivity masses, averaged over each edge's carriers at 300 K", "program": "The DFT code and BoltzTraP2 26.3.1"}, "notes": ["A carrier's mass is the harmonic mean over directions.", "The distance to the next band is the least at one k-point, among the states within 0.1 eV of the edge.", "The remaining notes are on the crystal's structure and ground state.", "Without spin–orbit coupling, a narrow gap in r²SCAN+rVV10 of a compound of Sb, Te, Hg or Tl can be too wide as well as too narrow."], "caution": "Some of these results are doubtful; see the notes after them.", "values": {"electron_mass_mₑ": 0.12, "electron_masses_by_direction_mₑ": {"at 16° from the normal to the ab plane": 0.12, "at 16° from a": 0.12, "along b": 0.12}, "electron_density_of_states_mass_mₑ": 0.11, "effective_density_of_conduction_states_at_300_K_per_cm3": 9.2e+17, "conduction_bottom_at": "Γ", "distance_to_the_next_conduction_band_eV": 1.73, "hole_mass_mₑ": 0.82, "hole_masses_by_direction_mₑ": {"at 2° from the normal to the ab plane": 0.74, "at 2° from a": 0.86, "along b": 0.88}, "hole_density_of_states_mass_mₑ": 1.9, "effective_density_of_valence_states_at_300_K_per_cm3": 6.7e+19, "valence_top_at": "Γ", "distance_to_the_next_valence_band_eV": 0.0}, "structure": {"cell": {"a": 7.182, "b": 12.436, "c": 7.188, "beta": 109.53}, "sites": [["Hg", "4a", 0, 0.0841, 0], ["Cd", "4a", 0.0001, 0.25, 0.5002], ["Cd", "4a", 0.4985, 0.0829, 0.5002], ["S", "4a", 0.3729, 0.4159, 0.123], ["S", "4a", 0.3739, 0.2483, 0.6266], ["S", "4a", 0.3774, 0.0837, 0.1266]], "relaxed_in": "r²SCAN+rVV10", "starting_structure": "a calculated one from the Alexandria database"}, "ground_state": {"method": "r²SCAN+rVV10", "program": "dft", "energy_above_hull_meV_per_atom": 18, "magnetic_order": "none"}, "notes_on_the_results": {"notes": ["Two bands meet at the valence top.", "The gap of these bands, 0.89 eV, is well under HSE06's with spin–orbit coupling, 1.51, so a light band's mass is probably too light."], "on_the_method": {"known_error": "These bands' gap is far from HSE06's, which our tests don't cover, and a light band's mass can then be off by a factor of two or more."}}, "run_times": {"this_property": ["r²SCAN+rVV10 single point with band energies, 6 runs (12 atoms, 84 k-points): from 14 s (bands at 60 k-points) to 49 s (bands at 320 k-points) on 16 vCPUs (AMD EPYC), summing to 3.2 min.", "BoltzTraP2, band interpolation and Boltzmann transport (12 atoms, 5 bands, 663 irreducible k-points): 32 s on 4 vCPUs (AMD EPYC).", "Together these used 54 vCPU-minutes."]}}